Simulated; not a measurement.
{"material": "Cr on 6H-SiC(000-1)", "family": "contacts to silicon carbide", "design": {"semiconductor": "6H-SiC", "face": "(000-1)", "contact": "Cr"}, "name": "Cr on 6H-SiC(000-1)", "semiconductor": "6H-SiC", "semiconductor_face": "(000-1)", "contact": "Cr", "contact_structure": "bcc", "contact_space_group": "Im-3m", "spin": "none, so any magnetic order is left out", "terminating_element": null, "segregated_element": null, "method": "Periodic cells of alternating semiconductor and contact, each with two interfaces and its own orientation of the contact, which takes the strain. The learned potential PET-MAD chose each cell's endings and arrangement. Our DFT code then relaxed all but the semiconductor's middle in r²SCAN (PAW, 480 eV). A barrier joins r²SCAN's Fermi level to the bulk's HSE06 band edges through the electrostatic potential in that middle, with spin–orbit coupling in the valence edge. It is the named face's, and the interface energy is the mean of that face's and the opposite one's. The interface energy is against the bulk semiconductor and the strained contact, whose strain energy is the learned potential's, at the chemical potentials given, which are in the middle of any range that is left free, and against the pure element for any added atoms. That with no reservoir has each cell at the potentials that favour it least, of those that the two crystals allow. A relaxation has settled once its forces are under 0.12 eV/Å and the next step promises under 0.03 eV, or once they are under 0.35 eV/Å and two steps have gained under 0.03 eV.", "check_against_measurements": {"summary": "This method failed its comparison with measurements on such contacts. Against 8 published barriers of cleanly laid or reacted contacts on bare 6H-SiC, it was 0.39 eV off (root mean square), and 0.18 eV too high on average. Seven more, on oxygen-covered 3C-SiC, were 0.71 eV too low. Over all 15, the difference between two contacts was 0.51 eV off, which is worse than the 0.41 eV of predicting none, and had the right sign in only 12 of 23 pairs that differ by 0.2 eV or more. Most compounds, and interface energies, are unchecked. The calculated gaps are 0.11 to 0.14 eV under the measured ones in Hara's thesis (Kyoto University). So these values are this method's, and aren't known to be a real contact's.", "properties": {}}, "notes": ["on this polar face the barrier is rough, as the potential's slope in the semiconductor's middle is followed in a straight line to the face", "every interface is clean and at 0 K; the search lets the outer 3 to 4 Å of each crystal mix, which for a reactive metal can take up most or all of the contact, as that may be only 11 Å thick", "the search is short and can miss the lowest arrangement, and the barriers have no image lowering or band bending", "the k-mesh is shifted to leave out the zone's centre, so states at a band's very edge aren't sampled; a negative barrier means that the Fermi level lies in the band, and its size is rough", "VASP supplied the band edges' small steps from the k-mesh to the true extrema, and the spin–orbit shift", "the search could add or remove outer atoms, so the element that meets the contact needn't be the one that usually ends this face"], "electron_barrier_eV": 0.94, "hole_barrier_eV": 1.97, "hse06_band_gap_eV": 2.91, "interface_energy_J_per_m2": 2.48, "interface_energy_with_no_reservoir_J_per_m2": 2.78, "values_are": "means over the cells", "cells_without_a_result": 0, "barrier_standard_error_eV": 0.31, "barrier_standard_error_is": "from these cells' scatter", "chemical_potentials_against_the_elements_eV": {"Si": -0.36, "C": -0.36, "Cr": 0.0}, "cells": [{"contact_face": "(310)", "contact_strains_percent": [-0.1, -2.7], "area_angstrom2": 49.2, "formula": "C49Cr56Si52", "electron_barrier_eV": 1.66, "hole_barrier_eV": 1.25, "interface_energy_J_per_m2": 2.5, "rough_electron_barrier_at_the_opposite_face_eV": 0.47, "k_mesh": [4, 4, 1], "largest_force_eV_per_angstrom": 0.16, "relaxation_settled": true, "thickest_mixed_layer_angstrom": 0.0, "contact_atoms": 56, "contact_atoms_over_3.6_angstrom_from_the_semiconductors": 32, "structure_from_the_learned_potential": {"lattice_angstrom": [[-3.077, 5.329, 0.0], [-6.153, -5.329, 0.0], [-1.576, 0.81, 34.278]], "species": ["Cr", "Cr", "Cr", "Cr", "Cr", "Cr", "Cr", "Cr", "Cr", "Cr", "Cr", "Cr", "Cr", "Cr", "Cr", "Cr", "C", "Si", "Si", "Si", "Si", "Si", "Si", "C", "C", "C", "C", "C", "C", "Si", "Si", "Si", "Si", "Si", "Si", "C", "C", "C", "C", "C", "C", "Si", "Si", "Si", "Si", "Si", "Si", "C", "C", "C", "C", "C", "C", "Si", "Si", "Si", "Si", "Si", "Si", "C", "C", "C", "C", "C", "C", "Si", "Si", "Si", "Si", "Si", "Si", "C", "C", "C", "C", "C", "C", "Si", "Si", "Si", "Si", "Si", "Si", "C", "C", "C", "C", "C", "C", "Si", "Si", "Si", "Si", "Si", "Si", "C", "C", "C", "C", "C", "C", "Si", "Si", "Si", "Si", "Si", "Si", "C", "C", "C", "C", "C", "C", "Si", "Si", "Si", "Si", "Cr", "Cr", "Cr", "Cr", "Cr", "Cr", "Cr", "Cr", "Cr", "Cr", "Cr", "Cr", "Cr", "Cr", "Cr", "Cr", "Cr", "Cr", "Cr", "Cr", "Cr", "Cr", "Cr", "Cr", "Cr", "Cr", "Cr", "Cr", "Cr", "Cr", "Cr", "Cr", "Cr", "Cr", "Cr", "Cr", "Cr", "Cr", "Cr", "Cr"], "cartesian_positions_angstrom": [[-4.8, 2.223, -12.396], [-0.971, -0.423, -12.337], [-5.583, -0.451, -12.343], [-6.338, -3.111, -12.236], [-6.855, 1.411, -11.5], [-3.057, -1.257, -11.517], [-2.288, 1.437, -11.442], [-7.655, -1.208, -11.402], [-4.36, 0.63, -10.58], [-3.571, 3.372, -10.552], [-5.92, -4.639, -10.461], [-5.112, -2.054, -10.398], [-2.209, -0.222, -9.752], [-5.484, 2.508, -9.712], [-7.502, -2.747, -9.64], [-6.287, -0.121, -9.63], [-7.401, 1.571, -9.596], [-3.143, 3.585, -8.062], [-4.578, 0.854, -7.995], [-6.116, -1.786, -7.852], [-7.688, 0.969, -7.796], [-1.442, 0.911, -7.826], [-3.142, -1.769, -7.779], [-7.712, -2.637, -7.301], [-4.63, 2.636, -7.314], [-3.038, 0.02, -7.28], [-6.145, 0.011, -7.279], [-9.18, -0.01, -7.233], [-4.642, -2.632, -7.101], [-6.147, 0.001, -5.365], [-4.622, 2.65, -5.39], [-4.626, -2.654, -5.267], [-3.061, 0.007, -5.355], [-1.549, 2.676, -5.384], [0.012, -0.013, -5.342], [-7.683, 0.881, -4.711], [-3.065, -1.769, -4.72], [-6.176, -1.765, -4.716], [-4.61, 0.882, -4.744], [-3.088, 3.54, -4.744], [-1.529, 0.897, -4.74], [-7.692, 0.888, -2.831], [-3.077, -1.776, -2.831], [-6.153, -1.776, -2.831], [-4.615, 0.888, -2.831], [-3.077, 3.553, -2.831], [-1.538, 0.888, -2.831], [-6.153, -3.553, -2.204], [-4.615, -0.888, -2.204], [-7.692, -0.888, -2.204], [-6.153, 1.776, -2.204], [-1.538, -0.888, -2.204], [-3.077, 1.776, -2.204], [-6.153, -3.553, -0.317], [-4.615, -0.888, -0.317], [-7.692, -0.888, -0.317], [-6.153, 1.776, -0.317], [-1.538, -0.888, -0.317], [-3.077, 1.776, -0.317], [-6.153, 0.0, 0.307], [-4.615, 2.664, 0.307], [-4.615, -2.664, 0.307], [-3.077, 0.0, 0.307], [-1.538, 2.664, 0.307], [0.0, 0.0, 0.307], [-6.153, 0.0, 2.2], [-4.615, 2.664, 2.2], [-4.615, -2.664, 2.2], [-3.077, 0.0, 2.2], [-1.538, 2.664, 2.2], [0.0, 0.0, 2.2], [-6.153, -3.553, 2.831], [-4.615, -0.888, 2.831], [-7.692, -0.888, 2.831], [-6.153, 1.776, 2.831], [-1.538, -0.888, 2.831], [-3.077, 1.776, 2.831], [-6.155, -3.555, 4.721], [-4.618, -0.892, 4.721], [-7.688, -0.89, 4.719], [-6.151, 1.776, 4.721], [-1.54, -0.888, 4.723], [-3.075, 1.774, 4.721], [-7.693, 0.887, 5.337], [-3.08, -1.774, 5.346], [-6.156, -1.785, 5.355], [-4.609, 0.883, 5.346], [-3.073, 3.553, 5.343], [-1.54, 0.888, 5.36], [-7.69, 0.889, 7.223], [-3.078, 3.554, 7.23], [-4.605, 0.879, 7.236], [-3.084, -1.774, 7.238], [-6.153, -1.789, 7.254], [-1.542, 0.887, 7.259], [-4.618, 2.666, 7.817], [-6.155, -0.001, 7.822], [-6.15, -5.33, 7.862], [-4.607, -2.68, 7.866], [-1.558, 2.665, 7.899], [-3.064, -0.004, 7.905], [-4.657, 2.665, 9.683], [-6.172, 0.015, 9.702], [-9.185, -0.011, 9.758], [-4.578, -2.714, 9.795], [-1.561, 2.684, 9.812], [-3.071, -0.035, 9.838], [-6.118, -1.76, 10.282], [-4.621, 0.904, 10.293], [-3.154, 3.554, 10.418], [-3.075, -1.809, 10.431], [-7.676, 0.845, 10.438], [-1.487, 0.902, 10.465], [-5.047, 1.156, 12.092], [-4.093, 3.77, 12.11], [-5.979, -1.468, 12.116], [-6.709, -4.128, 12.177], [-3.292, -2.165, 12.675], [-7.343, 0.551, 12.699], [-2.609, 0.341, 12.941], [-1.884, 3.104, 13.057], [-4.635, -0.416, 13.791], [-5.372, -3.048, 13.798], [-3.091, 4.947, 13.878], [-3.878, 2.234, 13.88], [-5.96, 1.46, 14.642], [-2.119, -1.207, 14.663], [-6.741, -1.202, 14.676], [-1.347, 1.458, 14.694], [-4.172, -2.011, 15.572], [-8.015, 0.664, 15.594], [-3.418, 0.657, 15.627], [-2.656, 3.328, 15.672], [-0.867, -0.14, 16.535], [-4.719, 2.522, 16.524], [-6.252, -2.807, 16.514], [-5.485, -0.145, 16.496], [-2.938, -0.948, 17.397], [-6.786, 1.716, 17.389], [-2.17, 1.72, 17.415], [-7.553, -0.945, 17.411], [-5.018, -1.75, 18.311], [-5.786, -4.411, 18.327], [-4.251, 0.915, 18.312], [-3.479, 3.583, 18.333], [-7.091, -2.548, 19.25], [-1.703, 0.115, 19.229], [-6.32, 0.113, 19.214], [-5.547, 2.778, 19.206], [-3.004, 1.979, 20.134], [-3.77, -0.69, 20.105], [-8.391, -0.686, 20.142], [-4.542, -3.356, 20.11], [-5.083, 1.18, 21.003], [-5.856, -1.492, 21.054], [-4.3, 3.844, 21.028], [-6.626, -4.156, 21.062]]}, "structure_relaxed_in_r2scan": {"lattice_angstrom": [[-3.077, 5.329, 0.0], [-6.153, -5.329, 0.0], [-1.554, 0.857, 34.344]], "species": ["Cr", "Cr", "Cr", "Cr", "Cr", "Cr", "Cr", "Cr", "Cr", "Cr", "Cr", "Cr", "Cr", "Cr", "Cr", "Cr", "C", "Si", "Si", "Si", "Si", "Si", "Si", "C", "C", "C", "C", "C", "C", "Si", "Si", "Si", "Si", "Si", "Si", "C", "C", "C", "C", "C", "C", "Si", "Si", "Si", "Si", "Si", "Si", "C", "C", "C", "C", "C", "C", "Si", "Si", "Si", "Si", "Si", "Si", "C", "C", "C", "C", "C", "C", "Si", "Si", "Si", "Si", "Si", "Si", "C", "C", "C", "C", "C", "C", "Si", "Si", "Si", "Si", "Si", "Si", "C", "C", "C", "C", "C", "C", "Si", "Si", "Si", "Si", "Si", "Si", "C", "C", "C", "C", "C", "C", "Si", "Si", "Si", "Si", "Si", "Si", "C", "C", "C", "C", "C", "C", "Si", "Si", "Si", "Si", "Cr", "Cr", "Cr", "Cr", "Cr", "Cr", "Cr", "Cr", "Cr", "Cr", "Cr", "Cr", "Cr", "Cr", "Cr", "Cr", "Cr", "Cr", "Cr", "Cr", "Cr", "Cr", "Cr", "Cr", "Cr", "Cr", "Cr", "Cr", "Cr", "Cr", "Cr", "Cr", "Cr", "Cr", "Cr", "Cr", "Cr", "Cr", "Cr", "Cr"], "cartesian_positions_angstrom": [[-4.877, 2.192, -12.435], [-1.036, -0.465, -12.35], [-5.637, -0.495, -12.389], [-6.424, -3.148, -12.298], [-6.944, 1.366, -11.54], [-3.124, -1.302, -11.563], [-2.361, 1.415, -11.519], [-7.704, -1.24, -11.496], [-4.385, 0.578, -10.587], [-3.558, 3.292, -10.513], [-6.004, -4.724, -10.538], [-5.181, -2.088, -10.442], [-2.34, -0.233, -9.72], [-5.642, 2.476, -9.82], [-7.629, -2.737, -9.652], [-6.322, -0.192, -9.669], [-7.503, 1.492, -9.633], [-3.138, 3.609, -8.03], [-4.578, 0.871, -8.012], [-6.104, -1.773, -7.869], [-7.694, 0.997, -7.829], [-1.452, 0.917, -7.83], [-3.109, -1.788, -7.8], [-7.695, -2.629, -7.305], [-4.604, 2.648, -7.276], [-3.037, 0.014, -7.297], [-6.145, 0.031, -7.294], [-9.178, 0.017, -7.231], [-4.625, -2.617, -7.118], [-6.153, 0.005, -5.371], [-4.614, 2.647, -5.373], [-4.623, -2.646, -5.283], [-3.062, 0.004, -5.366], [-1.542, 2.678, -5.381], [0.014, -0.001, -5.348], [-7.684, 0.89, -4.71], [-3.062, -1.768, -4.717], [-6.171, -1.761, -4.715], [-4.61, 0.878, -4.741], [-3.081, 3.548, -4.738], [-1.532, 0.898, -4.738], [-7.692, 0.888, -2.831], [-3.077, -1.776, -2.831], [-6.153, -1.776, -2.831], [-4.615, 0.888, -2.831], [-3.077, 3.553, -2.831], [-1.538, 0.888, -2.831], [-6.153, -3.553, -2.204], [-4.615, -0.888, -2.204], [-7.692, -0.888, -2.204], [-6.153, 1.776, -2.204], [-1.538, -0.888, -2.204], [-3.077, 1.776, -2.204], [-6.153, -3.553, -0.317], [-4.615, -0.888, -0.317], [-7.692, -0.888, -0.317], [-6.153, 1.776, -0.317], [-1.538, -0.888, -0.317], [-3.077, 1.776, -0.317], [-6.153, 0.0, 0.307], [-4.615, 2.664, 0.307], [-4.615, -2.664, 0.307], [-3.077, 0.0, 0.307], [-1.538, 2.664, 0.307], [0.0, 0.0, 0.307], [-6.153, 0.0, 2.2], [-4.615, 2.664, 2.2], [-4.615, -2.664, 2.2], [-3.077, 0.0, 2.2], [-1.538, 2.664, 2.2], [0.0, 0.0, 2.2], [-6.153, -3.553, 2.831], [-4.615, -0.888, 2.831], [-7.692, -0.888, 2.831], [-6.153, 1.776, 2.831], [-1.538, -0.888, 2.831], [-3.077, 1.776, 2.831], [-6.155, -3.554, 4.724], [-4.617, -0.891, 4.724], [-7.686, -0.889, 4.722], [-6.151, 1.776, 4.726], [-1.539, -0.885, 4.729], [-3.074, 1.78, 4.725], [-7.692, 0.888, 5.336], [-3.079, -1.772, 5.344], [-6.154, -1.783, 5.352], [-4.606, 0.886, 5.34], [-3.071, 3.558, 5.341], [-1.54, 0.892, 5.358], [-7.686, 0.893, 7.225], [-3.073, 3.56, 7.231], [-4.598, 0.883, 7.234], [-3.079, -1.772, 7.24], [-6.149, -1.784, 7.253], [-1.542, 0.894, 7.261], [-4.611, 2.669, 7.813], [-6.146, 0.003, 7.817], [-6.148, -5.323, 7.856], [-4.606, -2.674, 7.864], [-1.55, 2.675, 7.898], [-3.06, -0.002, 7.903], [-4.648, 2.659, 9.679], [-6.157, 0.017, 9.698], [-9.182, -0.002, 9.749], [-4.577, -2.712, 9.79], [-1.561, 2.705, 9.818], [-3.064, -0.03, 9.842], [-6.113, -1.75, 10.307], [-4.616, 0.906, 10.295], [-3.161, 3.567, 10.411], [-3.068, -1.82, 10.427], [-7.666, 0.841, 10.419], [-1.477, 0.92, 10.458], [-5.048, 1.126, 12.102], [-4.102, 3.791, 12.104], [-5.949, -1.483, 12.149], [-6.746, -4.154, 12.192], [-3.285, -2.182, 12.653], [-7.376, 0.586, 12.679], [-2.642, 0.309, 12.949], [-1.905, 3.11, 13.029], [-4.664, -0.422, 13.836], [-5.391, -3.082, 13.803], [-3.145, 4.952, 13.891], [-3.941, 2.256, 13.889], [-6.012, 1.464, 14.677], [-2.166, -1.193, 14.701], [-6.807, -1.191, 14.676], [-1.4, 1.474, 14.686], [-4.229, -1.996, 15.603], [-8.075, 0.676, 15.614], [-3.48, 0.672, 15.638], [-2.71, 3.34, 15.666], [-0.922, -0.125, 16.548], [-4.772, 2.532, 16.533], [-6.305, -2.789, 16.518], [-5.538, -0.13, 16.518], [-2.986, -0.939, 17.42], [-6.834, 1.724, 17.416], [-2.217, 1.732, 17.422], [-7.601, -0.939, 17.415], [-5.06, -1.736, 18.317], [-5.833, -4.4, 18.328], [-4.297, 0.93, 18.322], [-3.529, 3.596, 18.34], [-7.14, -2.536, 19.254], [-1.764, 0.13, 19.256], [-6.368, 0.13, 19.228], [-5.594, 2.794, 19.227], [-3.06, 1.999, 20.145], [-3.825, -0.674, 20.13], [-8.446, -0.667, 20.146], [-4.593, -3.338, 20.133], [-5.131, 1.185, 21.024], [-5.911, -1.479, 21.038], [-4.357, 3.855, 21.062], [-6.674, -4.147, 21.051]]}}, {"contact_face": "(110)", "contact_strains_percent": [1.0, -4.4], "area_angstrom2": 65.6, "formula": "C64Cr83Si73", "electron_barrier_eV": 0.34, "hole_barrier_eV": 2.57, "interface_energy_J_per_m2": 2.37, "rough_electron_barrier_at_the_opposite_face_eV": 1.57, "k_mesh": [4, 4, 1], "largest_force_eV_per_angstrom": 0.061, "relaxation_settled": true, "thickest_mixed_layer_angstrom": 0.4, "contact_atoms": 83, "contact_atoms_over_3.6_angstrom_from_the_semiconductors": 56, "structure_from_the_learned_potential": {"lattice_angstrom": [[-3.077, 5.329, 0.0], [-7.692, -7.993, 0.0], [-2.242, -6.04, 36.381]], "species": ["Cr", "Cr", "Cr", "Cr", "Cr", "Cr", "Cr", "Cr", "Cr", "Cr", "Cr", "Cr", "Cr", "Cr", "Cr", "Cr", "Cr", "Cr", "Cr", "Cr", "Cr", "Cr", "Cr", "Cr", "Si", "Si", "Si", "Si", "Si", "Si", "Si", "Si", "C", "C", "C", "C", "C", "C", "C", "C", "Si", "Si", "Si", "Si", "Si", "Si", "Si", "Si", "C", "C", "C", "C", "C", "C", "C", "C", "Si", "Si", "Si", "Si", "Si", "Si", "Si", "Si", "C", "C", "C", "C", "C", "C", "C", "C", "Si", "Si", "Si", "Si", "Si", "Si", "Si", "Si", "C", "C", "C", "C", "C", "C", "C", "C", "Si", "Si", "Si", "Si", "Si", "Si", "Si", "Si", "C", "C", "C", "C", "C", "C", "C", "C", "Si", "Si", "Si", "Si", "Si", "Si", "Si", "Si", "C", "C", "C", "C", "C", "C", "C", "C", "Si", "Si", "Si", "Si", "Si", "Si", "Si", "Si", "C", "C", "C", "C", "C", "C", "C", "C", "Si", "Si", "Si", "Si", "Si", "Si", "Si", "Si", "C", "C", "C", "C", "C", "C", "C", "C", "Si", "Si", "Si", "Si", "Si", "Si", "Si", "Si", "Cr", "Cr", "Cr", "Cr", "Cr", "Cr", "Cr", "Cr", "Cr", "Cr", "Cr", "Si", "Cr", "Cr", "Cr", "Cr", "Cr", "Cr", "Cr", "Cr", "Cr", "Cr", "Cr", "Cr", "Cr", "Cr", "Cr", "Cr", "Cr", "Cr", "Cr", "Cr", "Cr", "Cr", "Cr", "Cr", "Cr", "Cr", "Cr", "Cr", "Cr", "Cr", "Cr", "Cr", "Cr", "Cr", "Cr", "Cr", "Cr", "Cr", "Cr", "Cr", "Cr", "Cr", "Cr", "Cr", "Cr", "Cr", "Cr", "Cr"], "cartesian_positions_angstrom": [[-9.296, -4.533, -14.756], [-6.976, -5.015, -14.734], [-1.228, 0.985, -14.734], [-9.672, -2.134, -14.721], [-3.928, 3.901, -14.674], [-3.543, 1.455, -14.646], [-7.379, -2.52, -14.674], [-7.729, -0.166, -14.611], [-5.078, -2.954, -14.583], [-5.818, 1.864, -14.575], [-3.182, -0.942, -14.566], [-5.473, -0.523, -14.546], [-7.958, -6.017, -12.853], [-6.063, -4.008, -12.816], [-2.524, 2.451, -12.762], [-2.935, 4.882, -12.719], [-8.327, -3.608, -12.723], [-4.877, 2.921, -12.666], [-2.16, 0.052, -12.658], [-4.083, -1.996, -12.64], [-8.808, -1.156, -12.622], [-6.921, 0.857, -12.567], [-4.502, 0.526, -12.381], [-6.382, -1.641, -12.37], [-7.723, -6.199, -10.447], [-6.191, -3.567, -10.446], [-3.035, 1.741, -10.43], [-6.118, 1.81, -10.419], [-9.264, -3.508, -10.405], [-1.514, -0.91, -10.393], [-4.608, -0.946, -10.378], [-7.719, -0.831, -10.371], [-4.598, 0.864, -9.819], [-6.184, -1.778, -9.797], [-4.604, -4.394, -9.77], [-3.063, 3.53, -9.748], [-7.722, -4.422, -9.75], [-9.249, -1.729, -9.746], [-3.06, -1.787, -9.723], [-1.527, 0.868, -9.723], [-4.603, 0.875, -7.891], [-6.17, -1.776, -7.884], [-4.614, -4.421, -7.878], [-7.704, -4.431, -7.876], [-3.066, 3.544, -7.866], [-9.238, -1.757, -7.869], [-1.531, 0.882, -7.859], [-3.07, -1.781, -7.851], [-6.152, 0.003, -7.269], [-4.61, 2.648, -7.252], [-4.625, -2.653, -7.25], [-6.154, -5.31, -7.25], [-7.7, -2.654, -7.248], [-3.075, -0.004, -7.242], [-10.763, -2.669, -7.24], [-1.534, 2.659, -7.234], [-7.693, -2.66, -5.353], [-6.151, 0.002, -5.36], [-4.611, 2.658, -5.353], [-6.153, -5.322, -5.355], [-4.618, -2.661, -5.353], [-3.076, -0.0, -5.349], [-9.227, -5.33, -5.348], [0.003, -0.002, -5.349], [-9.23, -1.771, -4.719], [-4.612, -4.438, -4.723], [-3.075, -1.779, -4.722], [-7.691, -4.437, -4.718], [-6.155, -1.773, -4.721], [-4.615, 0.885, -4.719], [-3.076, 3.55, -4.717], [-1.537, 0.886, -4.716], [-9.23, -1.776, -2.831], [-4.615, -4.441, -2.831], [-3.077, -1.776, -2.831], [-7.692, -4.441, -2.831], [-6.153, -1.776, -2.831], [-4.615, 0.888, -2.831], [-3.077, 3.553, -2.831], [-1.538, 0.888, -2.831], [-7.692, -6.217, -2.204], [-6.153, -3.553, -2.204], [-4.615, -0.888, -2.204], [-9.23, -3.553, -2.204], [-7.692, -0.888, -2.204], [-6.153, 1.776, -2.204], [-1.538, -0.888, -2.204], [-3.077, 1.776, -2.204], [-7.692, -6.217, -0.317], [-6.153, -3.553, -0.317], [-4.615, -0.888, -0.317], [-9.23, -3.553, -0.317], [-7.692, -0.888, -0.317], [-6.153, 1.776, -0.317], [-1.538, -0.888, -0.317], [-3.077, 1.776, -0.317], [-7.692, -2.664, 0.307], [-6.153, 0.0, 0.307], [-4.615, 2.664, 0.307], [-6.153, -5.329, 0.307], [-4.615, -2.664, 0.307], [-3.077, 0.0, 0.307], [-9.23, -5.329, 0.307], [0.0, 0.0, 0.307], [-7.692, -2.664, 2.2], [-6.153, 0.0, 2.2], [-4.615, 2.664, 2.2], [-6.153, -5.329, 2.2], [-4.615, -2.664, 2.2], [-3.077, 0.0, 2.2], [-9.23, -5.329, 2.2], [0.0, 0.0, 2.2], [-7.692, -6.217, 2.831], [-6.153, -3.553, 2.831], [-4.615, -0.888, 2.831], [-9.23, -3.553, 2.831], [-7.692, -0.888, 2.831], [-6.153, 1.776, 2.831], [-1.538, -0.888, 2.831], [-3.077, 1.776, 2.831], [-7.695, -6.2, 4.715], [-6.168, -3.554, 4.723], [-4.615, -0.904, 4.701], [-9.232, -3.542, 4.726], [-7.693, -0.883, 4.71], [-6.148, 1.761, 4.7], [-1.529, -0.895, 4.7], [-3.072, 1.766, 4.703], [-9.236, -1.748, 5.358], [-4.618, -4.434, 5.346], [-3.067, -1.792, 5.314], [-7.711, -4.435, 5.409], [-6.16, -1.778, 5.357], [-4.606, 0.866, 5.341], [-3.073, 3.538, 5.347], [-1.529, 0.884, 5.336], [-3.056, -1.809, 7.165], [-1.515, 0.864, 7.2], [-4.614, -4.41, 7.213], [-3.075, 3.516, 7.216], [-4.589, 0.843, 7.21], [-9.243, -1.719, 7.235], [-6.167, -1.768, 7.233], [-7.73, -4.422, 7.324], [-10.746, -2.693, 7.819], [-3.025, -0.059, 7.819], [-6.158, 0.01, 7.84], [-4.618, 2.61, 7.828], [-4.597, -2.629, 7.842], [-7.729, -2.609, 7.883], [-6.149, -5.246, 7.924], [-1.578, 2.608, 7.942], [-10.596, -2.854, 9.673], [-2.705, -0.184, 9.656], [-6.207, 0.009, 9.699], [-4.719, 2.442, 9.693], [-8.013, -2.405, 9.724], [-4.459, -2.447, 9.703], [-2.067, 2.248, 9.78], [-5.928, -4.845, 9.799], [-3.586, 3.417, 11.445], [-2.919, -1.597, 11.452], [-7.522, -0.762, 11.485], [-1.055, 0.511, 11.494], [-5.201, -1.144, 11.538], [-3.31, 0.99, 11.564], [-5.602, 1.32, 11.563], [-7.097, -3.29, 11.638], [-4.833, -3.664, 11.614], [-9.392, -2.652, 11.672], [-6.727, -5.708, 11.753], [-8.963, -5.042, 11.841], [-1.94, -0.581, 13.537], [-4.226, -0.143, 13.54], [-6.142, -2.128, 13.591], [-2.716, 4.326, 13.608], [-4.639, 2.343, 13.577], [-3.846, -2.587, 13.591], [-6.533, 0.286, 13.611], [-5.741, -4.638, 13.655], [-8.431, -1.735, 13.677], [-2.345, 1.868, 13.648], [-7.726, -6.596, 13.683], [-8.046, -4.109, 13.768], [-5.189, -1.147, 15.621], [-4.805, -3.585, 15.634], [-7.491, -0.711, 15.658], [-7.106, -3.151, 15.678], [-6.722, -5.599, 15.698], [-9.438, -2.688, 15.698], [-9.053, -5.133, 15.683], [-0.967, 0.411, 15.649], [-3.671, 3.313, 15.635], [-3.277, 0.859, 15.603], [-2.891, -1.576, 15.605], [-5.574, 1.296, 15.604], [-6.157, -2.146, 17.674], [-5.773, -4.588, 17.692], [-8.464, -1.704, 17.709], [-8.084, -4.142, 17.716], [-7.7, -6.582, 17.718], [-2.699, 4.297, 17.7], [-2.312, 1.855, 17.678], [-1.927, -0.587, 17.657], [-4.616, 2.298, 17.641], [-4.232, -0.147, 17.64], [-3.845, -2.592, 17.638], [-6.541, 0.297, 17.653], [-7.134, -3.139, 19.736], [-6.741, -5.587, 19.742], [-9.432, -2.695, 19.76], [-9.044, -5.141, 19.752], [-0.961, 0.406, 19.72], [-3.646, 3.294, 19.704], [-3.261, 0.846, 19.67], [-2.883, -1.594, 19.659], [-5.572, 1.287, 19.654], [-5.198, -1.149, 19.653], [-4.817, -3.589, 19.676], [-7.513, -0.702, 19.702]]}, "structure_relaxed_in_r2scan": {"lattice_angstrom": [[-3.077, 5.329, 0.0], [-7.692, -7.993, 0.0], [-2.306, -6.075, 36.476]], "species": ["Cr", "Cr", "Cr", "Cr", "Cr", "Cr", "Cr", "Cr", "Cr", "Cr", "Cr", "Cr", "Cr", "Cr", "Cr", "Cr", "Cr", "Cr", "Cr", "Cr", "Cr", "Cr", "Cr", "Cr", "Si", "Si", "Si", "Si", "Si", "Si", "Si", "Si", "C", "C", "C", "C", "C", "C", "C", "C", "Si", "Si", "Si", "Si", "Si", "Si", "Si", "Si", "C", "C", "C", "C", "C", "C", "C", "C", "Si", "Si", "Si", "Si", "Si", "Si", "Si", "Si", "C", "C", "C", "C", "C", "C", "C", "C", "Si", "Si", "Si", "Si", "Si", "Si", "Si", "Si", "C", "C", "C", "C", "C", "C", "C", "C", "Si", "Si", "Si", "Si", "Si", "Si", "Si", "Si", "C", "C", "C", "C", "C", "C", "C", "C", "Si", "Si", "Si", "Si", "Si", "Si", "Si", "Si", "C", "C", "C", "C", "C", "C", "C", "C", "Si", "Si", "Si", "Si", "Si", "Si", "Si", "Si", "C", "C", "C", "C", "C", "C", "C", "C", "Si", "Si", "Si", "Si", "Si", "Si", "Si", "Si", "C", "C", "C", "C", "C", "C", "C", "C", "Si", "Si", "Si", "Si", "Si", "Si", "Si", "Si", "Cr", "Cr", "Cr", "Cr", "Cr", "Cr", "Cr", "Cr", "Cr", "Cr", "Cr", "Si", "Cr", "Cr", "Cr", "Cr", "Cr", "Cr", "Cr", "Cr", "Cr", "Cr", "Cr", "Cr", "Cr", "Cr", "Cr", "Cr", "Cr", "Cr", "Cr", "Cr", "Cr", "Cr", "Cr", "Cr", "Cr", "Cr", "Cr", "Cr", "Cr", "Cr", "Cr", "Cr", "Cr", "Cr", "Cr", "Cr", "Cr", "Cr", "Cr", "Cr", "Cr", "Cr", "Cr", "Cr", "Cr", "Cr", "Cr", "Cr"], "cartesian_positions_angstrom": [[-9.229, -4.495, -14.802], [-6.936, -4.953, -14.823], [-1.178, 1.034, -14.785], [-9.632, -2.093, -14.764], [-3.872, 3.921, -14.734], [-3.489, 1.489, -14.718], [-7.31, -2.49, -14.745], [-7.712, -0.104, -14.723], [-5.01, -2.925, -14.718], [-5.793, 1.91, -14.691], [-3.104, -0.93, -14.668], [-5.412, -0.499, -14.654], [-7.888, -5.954, -12.86], [-5.991, -3.917, -12.856], [-2.466, 2.472, -12.789], [-2.844, 4.904, -12.765], [-8.277, -3.545, -12.76], [-4.768, 2.986, -12.734], [-2.067, 0.085, -12.713], [-4.029, -1.916, -12.726], [-8.692, -1.039, -12.753], [-6.8, 0.969, -12.694], [-4.447, 0.552, -12.576], [-6.371, -1.55, -12.531], [-7.688, -6.212, -10.455], [-6.176, -3.549, -10.446], [-3.027, 1.762, -10.442], [-6.127, 1.778, -10.433], [-9.243, -3.514, -10.428], [-1.518, -0.906, -10.415], [-4.595, -0.9, -10.417], [-7.707, -0.854, -10.409], [-4.585, 0.885, -9.79], [-6.155, -1.76, -9.792], [-4.612, -4.416, -9.766], [-3.062, 3.545, -9.755], [-7.704, -4.426, -9.762], [-9.234, -1.75, -9.734], [-3.063, -1.793, -9.75], [-1.519, 0.87, -9.743], [-4.602, 0.882, -7.886], [-6.16, -1.769, -7.888], [-4.615, -4.428, -7.881], [-7.699, -4.431, -7.884], [-3.067, 3.547, -7.872], [-9.232, -1.761, -7.87], [-1.532, 0.876, -7.872], [-3.075, -1.787, -7.87], [-6.148, 0.008, -7.257], [-4.608, 2.657, -7.247], [-4.62, -2.656, -7.246], [-6.153, -5.313, -7.243], [-7.69, -2.654, -7.244], [-3.072, -0.008, -7.242], [-10.761, -2.668, -7.236], [-1.533, 2.659, -7.239], [-7.691, -2.66, -5.356], [-6.152, 0.002, -5.359], [-4.613, 2.659, -5.354], [-6.155, -5.323, -5.356], [-4.619, -2.662, -5.355], [-3.076, -0.002, -5.353], [-9.227, -5.331, -5.353], [0.002, -0.002, -5.351], [-9.23, -1.773, -4.714], [-4.615, -4.44, -4.717], [-3.076, -1.779, -4.716], [-7.693, -4.437, -4.713], [-6.154, -1.773, -4.714], [-4.614, 0.885, -4.714], [-3.076, 3.55, -4.713], [-1.538, 0.886, -4.713], [-9.23, -1.776, -2.831], [-4.615, -4.441, -2.831], [-3.077, -1.776, -2.831], [-7.692, -4.441, -2.831], [-6.153, -1.776, -2.831], [-4.615, 0.888, -2.831], [-3.077, 3.553, -2.831], [-1.538, 0.888, -2.831], [-7.692, -6.217, -2.204], [-6.153, -3.553, -2.204], [-4.615, -0.888, -2.204], [-9.23, -3.553, -2.204], [-7.692, -0.888, -2.204], [-6.153, 1.776, -2.204], [-1.538, -0.888, -2.204], [-3.077, 1.776, -2.204], [-7.692, -6.217, -0.317], [-6.153, -3.553, -0.317], [-4.615, -0.888, -0.317], [-9.23, -3.553, -0.317], [-7.692, -0.888, -0.317], [-6.153, 1.776, -0.317], [-1.538, -0.888, -0.317], [-3.077, 1.776, -0.317], [-7.692, -2.664, 0.307], [-6.153, 0.0, 0.307], [-4.615, 2.664, 0.307], [-6.153, -5.329, 0.307], [-4.615, -2.664, 0.307], [-3.077, 0.0, 0.307], [-9.23, -5.329, 0.307], [0.0, 0.0, 0.307], [-7.692, -2.664, 2.2], [-6.153, 0.0, 2.2], [-4.615, 2.664, 2.2], [-6.153, -5.329, 2.2], [-4.615, -2.664, 2.2], [-3.077, 0.0, 2.2], [-9.23, -5.329, 2.2], [0.0, 0.0, 2.2], [-7.692, -6.217, 2.831], [-6.153, -3.553, 2.831], [-4.615, -0.888, 2.831], [-9.23, -3.553, 2.831], [-7.692, -0.888, 2.831], [-6.153, 1.776, 2.831], [-1.538, -0.888, 2.831], [-3.077, 1.776, 2.831], [-7.694, -6.198, 4.721], [-6.167, -3.551, 4.728], [-4.613, -0.902, 4.704], [-9.23, -3.54, 4.732], [-7.693, -0.879, 4.713], [-6.145, 1.766, 4.702], [-1.526, -0.892, 4.706], [-3.071, 1.767, 4.709], [-9.234, -1.745, 5.357], [-4.613, -4.429, 5.339], [-3.063, -1.787, 5.311], [-7.71, -4.43, 5.411], [-6.158, -1.774, 5.351], [-4.603, 0.867, 5.338], [-3.07, 3.54, 5.349], [-1.527, 0.888, 5.34], [-3.052, -1.805, 7.17], [-1.512, 0.865, 7.214], [-4.609, -4.402, 7.214], [-3.073, 3.518, 7.231], [-4.592, 0.848, 7.216], [-9.238, -1.717, 7.243], [-6.164, -1.76, 7.236], [-7.724, -4.411, 7.345], [-10.741, -2.69, 7.826], [-3.023, -0.055, 7.816], [-6.158, 0.015, 7.837], [-4.618, 2.612, 7.824], [-4.592, -2.62, 7.831], [-7.724, -2.594, 7.894], [-6.139, -5.24, 7.914], [-1.574, 2.608, 7.954], [-10.629, -2.842, 9.69], [-2.737, -0.197, 9.664], [-6.202, -0.009, 9.71], [-4.746, 2.449, 9.694], [-8.008, -2.351, 9.75], [-4.47, -2.442, 9.7], [-2.064, 2.243, 9.796], [-5.907, -4.874, 9.786], [-3.606, 3.409, 11.441], [-2.933, -1.579, 11.479], [-7.519, -0.77, 11.54], [-1.084, 0.517, 11.505], [-5.207, -1.162, 11.547], [-3.337, 1.001, 11.526], [-5.62, 1.321, 11.544], [-7.115, -3.292, 11.612], [-4.839, -3.664, 11.582], [-9.414, -2.668, 11.659], [-6.744, -5.7, 11.718], [-8.978, -5.039, 11.837], [-1.969, -0.59, 13.543], [-4.254, -0.136, 13.551], [-6.146, -2.153, 13.599], [-2.712, 4.309, 13.589], [-4.66, 2.328, 13.575], [-3.859, -2.599, 13.574], [-6.549, 0.284, 13.587], [-5.754, -4.63, 13.641], [-8.443, -1.717, 13.653], [-2.374, 1.866, 13.652], [-7.75, -6.586, 13.643], [-8.047, -4.117, 13.751], [-5.202, -1.143, 15.608], [-4.809, -3.588, 15.627], [-7.5, -0.709, 15.644], [-7.113, -3.153, 15.659], [-6.729, -5.601, 15.678], [-9.447, -2.689, 15.668], [-9.061, -5.134, 15.67], [-0.98, 0.405, 15.636], [-3.685, 3.315, 15.631], [-3.291, 0.86, 15.6], [-2.908, -1.574, 15.6], [-5.584, 1.3, 15.603], [-6.169, -2.146, 17.677], [-5.784, -4.592, 17.687], [-8.475, -1.71, 17.693], [-8.095, -4.143, 17.704], [-7.71, -6.585, 17.7], [-2.712, 4.299, 17.687], [-2.324, 1.852, 17.67], [-1.943, -0.582, 17.651], [-4.629, 2.297, 17.64], [-4.245, -0.146, 17.647], [-3.86, -2.591, 17.644], [-6.553, 0.295, 17.656], [-7.138, -3.141, 19.727], [-6.745, -5.588, 19.73], [-9.441, -2.693, 19.738], [-9.052, -5.144, 19.73], [-0.973, 0.415, 19.713], [-3.662, 3.296, 19.693], [-3.272, 0.848, 19.68], [-2.897, -1.585, 19.669], [-5.588, 1.295, 19.673], [-5.205, -1.146, 19.675], [-4.827, -3.586, 19.692], [-7.52, -0.7, 19.716]]}}, {"contact_face": "(211)", "contact_strains_percent": [1.7, -4.1], "area_angstrom2": 57.4, "formula": "C57Cr62Si64", "electron_barrier_eV": 1.28, "hole_barrier_eV": 1.63, "interface_energy_J_per_m2": 2.64, "rough_electron_barrier_at_the_opposite_face_eV": 0.89, "k_mesh": [4, 4, 1], "largest_force_eV_per_angstrom": 0.195, "relaxation_settled": true, "thickest_mixed_layer_angstrom": 0.4, "contact_atoms": 62, "contact_atoms_over_3.6_angstrom_from_the_semiconductors": 37, "structure_from_the_learned_potential": {"lattice_angstrom": [[6.153, 5.329, 0.0], [-7.692, 2.664, 0.0], [0.244, -2.976, 34.733]], "species": ["Cr", "Cr", "Cr", "Cr", "Cr", "Cr", "Cr", "Cr", "Cr", "Cr", "Cr", "Cr", "C", "Si", "Cr", "Cr", "Cr", "Si", "Si", "Si", "Si", "Si", "Si", "Si", "C", "C", "C", "C", "C", "C", "C", "Si", "Si", "Si", "Si", "Si", "Si", "Si", "C", "C", "C", "C", "C", "C", "C", "Si", "Si", "Si", "Si", "Si", "Si", "Si", "C", "C", "C", "C", "C", "C", "C", "Si", "Si", "Si", "Si", "Si", "Si", "Si", "C", "C", "C", "C", "C", "C", "C", "Si", "Si", "Si", "Si", "Si", "Si", "Si", "C", "C", "C", "C", "C", "C", "C", "Si", "Si", "Si", "Si", "Si", "Si", "Si", "C", "C", "C", "C", "C", "C", "C", "Si", "Si", "Si", "Si", "Si", "Si", "Si", "C", "C", "C", "C", "C", "C", "C", "Si", "Si", "Si", "Si", "Si", "Si", "Si", "C", "C", "C", "C", "C", "C", "C", "Si", "Si", "Si", "Si", "Si", "Si", "Si", "Cr", "Cr", "Cr", "Cr", "Cr", "Cr", "Cr", "Cr", "Cr", "Cr", "Cr", "Cr", "Cr", "Cr", "Cr", "Cr", "Cr", "Cr", "Cr", "Cr", "Cr", "Cr", "Cr", "Cr", "Cr", "Cr", "Cr", "Cr", "Cr", "Cr", "Cr", "Cr", "Cr", "Cr", "Cr", "Cr", "Cr", "Cr", "Cr", "Cr", "Cr", "Cr", "Cr", "Cr", "Cr", "Cr", "Cr"], "cartesian_positions_angstrom": [[-1.35, 3.538, -14.46], [-5.95, 2.559, -14.288], [3.324, 4.36, -14.26], [-2.121, 1.27, -14.266], [-5.196, 4.792, -14.23], [-0.545, 5.704, -14.122], [0.024, 1.5, -13.116], [0.921, 3.566, -13.09], [1.648, 5.733, -13.047], [-3.891, 2.601, -13.058], [-2.071, 7.144, -13.017], [-3.084, 4.903, -13.011], [0.215, 7.013, -12.421], [-1.627, 3.052, -12.284], [-5.822, 3.766, -12.1], [3.977, 5.976, -12.097], [3.096, 3.608, -12.023], [-0.017, 1.801, -10.518], [0.031, 7.064, -10.488], [1.507, 4.472, -10.442], [4.672, 4.413, -10.385], [-1.557, 4.392, -10.333], [-4.504, 4.469, -10.326], [-3.164, 1.83, -10.327], [-6.142, 3.543, -9.858], [-1.547, 0.892, -9.811], [-1.492, 6.197, -9.798], [3.084, 3.58, -9.753], [0.011, 3.546, -9.749], [1.498, 6.219, -9.724], [-3.064, 3.556, -9.626], [-6.148, 3.556, -7.928], [-1.549, 0.894, -7.902], [-1.523, 6.213, -7.881], [3.076, 3.569, -7.875], [0.005, 3.544, -7.868], [1.521, 6.217, -7.852], [-3.074, 3.555, -7.788], [-7.689, 2.671, -7.295], [1.547, 2.658, -7.269], [3.074, 5.339, -7.255], [-3.072, 5.35, -7.243], [-0.005, 5.318, -7.24], [-4.633, 2.666, -7.241], [-1.528, 2.653, -7.235], [-4.625, 2.666, -5.345], [-3.073, 5.34, -5.345], [-1.532, 2.658, -5.343], [-0.001, 5.326, -5.346], [0.003, 0.004, -5.369], [1.543, 2.661, -5.358], [3.078, 5.332, -5.352], [-6.158, 3.554, -4.724], [3.075, 3.555, -4.724], [-3.076, 3.554, -4.726], [-1.535, 6.224, -4.724], [-1.535, 0.883, -4.724], [0.005, 3.55, -4.722], [1.538, 6.217, -4.722], [-6.153, 3.553, -2.831], [3.077, 3.553, -2.831], [-3.077, 3.553, -2.831], [-1.538, 6.217, -2.831], [-1.538, 0.888, -2.831], [0.0, 3.553, -2.831], [1.538, 6.217, -2.831], [0.0, 1.776, -2.204], [1.538, 4.441, -2.204], [-4.615, 4.441, -2.204], [4.615, 4.441, -2.204], [-3.077, 1.776, -2.204], [-1.538, 4.441, -2.204], [0.0, 7.105, -2.204], [0.0, 1.776, -0.317], [1.538, 4.441, -0.317], [-4.615, 4.441, -0.317], [4.615, 4.441, -0.317], [-3.077, 1.776, -0.317], [-1.538, 4.441, -0.317], [0.0, 7.105, -0.317], [-4.615, 2.664, 0.307], [-3.077, 5.329, 0.307], [-1.538, 2.664, 0.307], [0.0, 5.329, 0.307], [0.0, 0.0, 0.307], [1.538, 2.664, 0.307], [3.077, 5.329, 0.307], [-4.615, 2.664, 2.2], [-3.077, 5.329, 2.2], [-1.538, 2.664, 2.2], [0.0, 5.329, 2.2], [0.0, 0.0, 2.2], [1.538, 2.664, 2.2], [3.077, 5.329, 2.2], [0.0, 1.776, 2.831], [1.538, 4.441, 2.831], [-4.615, 4.441, 2.831], [4.615, 4.441, 2.831], [-3.077, 1.776, 2.831], [-1.538, 4.441, 2.831], [0.0, 7.105, 2.831], [-0.005, 1.761, 4.726], [1.529, 4.439, 4.721], [-4.622, 4.454, 4.721], [4.602, 4.447, 4.728], [-3.068, 1.767, 4.724], [-1.532, 4.43, 4.705], [0.011, 7.111, 4.706], [-6.152, 3.554, 5.355], [3.054, 3.569, 5.382], [-3.081, 3.551, 5.312], [-1.532, 6.221, 5.285], [-1.534, 0.883, 5.412], [0.0, 3.527, 5.353], [1.544, 6.215, 5.349], [-1.518, 6.214, 7.132], [-3.091, 3.563, 7.174], [1.545, 6.214, 7.237], [-6.147, 3.536, 7.246], [-0.005, 3.506, 7.248], [3.051, 3.58, 7.298], [-1.521, 0.889, 7.355], [-3.072, 5.358, 7.719], [0.003, 5.29, 7.748], [-4.608, 2.664, 7.834], [-1.59, 2.713, 7.887], [-1.48, 7.934, 7.898], [1.539, 2.623, 7.944], [3.059, 5.366, 7.969], [-2.764, 5.482, 9.528], [-0.32, 5.137, 9.565], [-4.564, 2.667, 9.719], [-1.872, 3.105, 9.792], [-1.214, 7.531, 9.83], [3.055, 5.775, 9.887], [1.568, 2.393, 9.891], [-0.872, 1.253, 11.15], [-3.98, 4.43, 11.175], [0.839, 6.285, 11.198], [4.515, 4.374, 11.235], [-0.018, 3.499, 11.277], [2.088, 3.544, 12.173], [1.369, 1.236, 12.2], [-1.695, 4.861, 12.261], [-2.526, 2.622, 12.26], [2.914, 5.713, 12.365], [-1.033, 7.101, 12.376], [-3.418, 6.218, 13.453], [-0.291, 2.729, 13.462], [0.465, 4.984, 13.472], [-1.085, 0.512, 13.475], [-4.175, 4.035, 13.478], [-4.928, 1.836, 13.52], [2.634, 4.999, 14.61], [-1.224, 6.35, 14.63], [-2.739, 1.914, 14.628], [-6.603, 3.248, 14.625], [-1.974, 4.12, 14.597], [1.85, 2.784, 14.588], [0.971, 6.433, 15.805], [4.808, 5.088, 15.804], [-4.412, 3.326, 15.81], [-0.57, 1.99, 15.801], [-3.652, 5.525, 15.788], [0.199, 4.209, 15.796], [-6.851, 2.505, 16.972], [-3.012, 1.174, 16.977], [1.605, 2.056, 16.971], [-2.234, 3.394, 16.986], [2.373, 4.269, 16.964], [-1.47, 5.599, 16.965], [-0.832, 1.26, 18.139], [-4.673, 2.577, 18.15], [-0.061, 3.458, 18.167], [-3.898, 4.794, 18.15], [0.708, 5.681, 18.136], [4.549, 4.33, 18.103], [-2.523, 2.67, 19.387], [1.376, 1.309, 19.349], [-1.708, 4.864, 19.368], [2.124, 3.519, 19.312], [-0.96, 7.09, 19.279], [2.856, 5.758, 19.318]]}, "structure_relaxed_in_r2scan": {"lattice_angstrom": [[6.153, 5.329, 0.0], [-7.692, 2.664, 0.0], [0.202, -3.035, 34.734]], "species": ["Cr", "Cr", "Cr", "Cr", "Cr", "Cr", "Cr", "Cr", "Cr", "Cr", "Cr", "Cr", "C", "Si", "Cr", "Cr", "Cr", "Si", "Si", "Si", "Si", "Si", "Si", "Si", "C", "C", "C", "C", "C", "C", "C", "Si", "Si", "Si", "Si", "Si", "Si", "Si", "C", "C", "C", "C", "C", "C", "C", "Si", "Si", "Si", "Si", "Si", "Si", "Si", "C", "C", "C", "C", "C", "C", "C", "Si", "Si", "Si", "Si", "Si", "Si", "Si", "C", "C", "C", "C", "C", "C", "C", "Si", "Si", "Si", "Si", "Si", "Si", "Si", "C", "C", "C", "C", "C", "C", "C", "Si", "Si", "Si", "Si", "Si", "Si", "Si", "C", "C", "C", "C", "C", "C", "C", "Si", "Si", "Si", "Si", "Si", "Si", "Si", "C", "C", "C", "C", "C", "C", "C", "Si", "Si", "Si", "Si", "Si", "Si", "Si", "C", "C", "C", "C", "C", "C", "C", "Si", "Si", "Si", "Si", "Si", "Si", "Si", "Cr", "Cr", "Cr", "Cr", "Cr", "Cr", "Cr", "Cr", "Cr", "Cr", "Cr", "Cr", "Cr", "Cr", "Cr", "Cr", "Cr", "Cr", "Cr", "Cr", "Cr", "Cr", "Cr", "Cr", "Cr", "Cr", "Cr", "Cr", "Cr", "Cr", "Cr", "Cr", "Cr", "Cr", "Cr", "Cr", "Cr", "Cr", "Cr", "Cr", "Cr", "Cr", "Cr", "Cr", "Cr", "Cr", "Cr"], "cartesian_positions_angstrom": [[-1.316, 3.56, -14.469], [-5.909, 2.556, -14.272], [3.333, 4.383, -14.247], [-2.106, 1.286, -14.264], [-5.172, 4.806, -14.228], [-0.531, 5.678, -14.137], [0.019, 1.528, -13.103], [0.935, 3.554, -13.062], [1.644, 5.727, -13.033], [-3.868, 2.592, -13.02], [-2.043, 7.179, -13.022], [-3.049, 4.934, -13.053], [0.191, 6.975, -12.422], [-1.594, 3.12, -12.284], [-5.849, 3.729, -12.073], [4.001, 6.017, -12.085], [3.106, 3.598, -12.023], [-0.021, 1.806, -10.514], [0.021, 7.04, -10.485], [1.491, 4.471, -10.462], [4.679, 4.413, -10.404], [-1.556, 4.385, -10.318], [-4.506, 4.459, -10.332], [-3.193, 1.846, -10.34], [-6.144, 3.525, -9.861], [-1.559, 0.895, -9.819], [-1.502, 6.188, -9.789], [3.084, 3.578, -9.774], [0.015, 3.535, -9.729], [1.496, 6.214, -9.717], [-3.072, 3.558, -9.618], [-6.148, 3.55, -7.927], [-1.555, 0.893, -7.907], [-1.524, 6.209, -7.877], [3.077, 3.567, -7.885], [0.008, 3.54, -7.859], [1.517, 6.213, -7.85], [-3.08, 3.551, -7.786], [-7.694, 2.67, -7.293], [1.551, 2.653, -7.264], [3.071, 5.334, -7.254], [-3.076, 5.348, -7.241], [-0.006, 5.316, -7.228], [-4.635, 2.662, -7.232], [-1.532, 2.651, -7.229], [-4.628, 2.664, -5.344], [-3.077, 5.34, -5.347], [-1.534, 2.655, -5.343], [-0.004, 5.324, -5.343], [-0.0, 0.004, -5.37], [1.543, 2.658, -5.359], [3.076, 5.33, -5.354], [-6.16, 3.553, -4.721], [3.074, 3.554, -4.722], [-3.078, 3.554, -4.724], [-1.538, 6.223, -4.723], [-1.538, 0.882, -4.722], [0.003, 3.547, -4.719], [1.537, 6.215, -4.719], [-6.153, 3.553, -2.831], [3.077, 3.553, -2.831], [-3.077, 3.553, -2.831], [-1.538, 6.217, -2.831], [-1.538, 0.888, -2.831], [0.0, 3.553, -2.831], [1.538, 6.217, -2.831], [0.0, 1.776, -2.204], [1.538, 4.441, -2.204], [-4.615, 4.441, -2.204], [4.615, 4.441, -2.204], [-3.077, 1.776, -2.204], [-1.538, 4.441, -2.204], [0.0, 7.105, -2.204], [0.0, 1.776, -0.317], [1.538, 4.441, -0.317], [-4.615, 4.441, -0.317], [4.615, 4.441, -0.317], [-3.077, 1.776, -0.317], [-1.538, 4.441, -0.317], [0.0, 7.105, -0.317], [-4.615, 2.664, 0.307], [-3.077, 5.329, 0.307], [-1.538, 2.664, 0.307], [0.0, 5.329, 0.307], [0.0, 0.0, 0.307], [1.538, 2.664, 0.307], [3.077, 5.329, 0.307], [-4.615, 2.664, 2.2], [-3.077, 5.329, 2.2], [-1.538, 2.664, 2.2], [0.0, 5.329, 2.2], [0.0, 0.0, 2.2], [1.538, 2.664, 2.2], [3.077, 5.329, 2.2], [0.0, 1.776, 2.831], [1.538, 4.441, 2.831], [-4.615, 4.441, 2.831], [4.615, 4.441, 2.831], [-3.077, 1.776, 2.831], [-1.538, 4.441, 2.831], [0.0, 7.105, 2.831], [0.002, 1.769, 4.728], [1.538, 4.441, 4.723], [-4.618, 4.457, 4.724], [4.611, 4.45, 4.731], [-3.064, 1.773, 4.724], [-1.526, 4.437, 4.707], [0.017, 7.114, 4.709], [-6.148, 3.558, 5.353], [3.065, 3.572, 5.38], [-3.074, 3.558, 5.306], [-1.524, 6.226, 5.289], [-1.527, 0.888, 5.402], [0.008, 3.536, 5.349], [1.551, 6.218, 5.342], [-1.509, 6.219, 7.143], [-3.075, 3.574, 7.167], [1.558, 6.218, 7.232], [-6.138, 3.549, 7.248], [0.012, 3.527, 7.248], [3.066, 3.582, 7.304], [-1.516, 0.894, 7.342], [-3.057, 5.357, 7.731], [0.018, 5.304, 7.761], [-4.592, 2.674, 7.811], [-1.571, 2.721, 7.872], [-1.475, 7.945, 7.904], [1.548, 2.636, 7.948], [3.072, 5.372, 7.969], [-2.752, 5.462, 9.549], [-0.284, 5.183, 9.594], [-4.546, 2.684, 9.679], [-1.836, 3.033, 9.769], [-1.257, 7.51, 9.816], [3.066, 5.821, 9.885], [1.588, 2.437, 9.896], [-0.887, 1.235, 11.158], [-4.009, 4.388, 11.189], [0.848, 6.4, 11.221], [4.474, 4.344, 11.249], [-0.022, 3.522, 11.289], [2.077, 3.539, 12.205], [1.33, 1.264, 12.187], [-1.732, 4.853, 12.281], [-2.544, 2.66, 12.254], [2.894, 5.707, 12.355], [-1.08, 7.121, 12.366], [-3.448, 6.21, 13.48], [-0.332, 2.703, 13.473], [0.43, 4.975, 13.47], [-1.115, 0.511, 13.472], [-4.205, 4.039, 13.498], [-4.955, 1.835, 13.524], [2.608, 4.988, 14.612], [-1.25, 6.337, 14.634], [-2.771, 1.892, 14.631], [-6.639, 3.232, 14.63], [-2.001, 4.106, 14.596], [1.816, 2.769, 14.595], [0.945, 6.415, 15.801], [4.781, 5.068, 15.812], [-4.438, 3.314, 15.815], [-0.603, 1.974, 15.798], [-3.674, 5.514, 15.791], [0.176, 4.199, 15.787], [-6.87, 2.484, 16.962], [-3.034, 1.153, 16.971], [1.579, 2.035, 16.968], [-2.258, 3.372, 16.98], [2.339, 4.25, 16.96], [-1.488, 5.57, 16.955], [-0.852, 1.225, 18.129], [-4.698, 2.548, 18.146], [-0.092, 3.419, 18.176], [-3.922, 4.767, 18.146], [0.686, 5.655, 18.136], [4.526, 4.304, 18.097], [-2.551, 2.632, 19.364], [1.356, 1.274, 19.339], [-1.742, 4.829, 19.36], [2.102, 3.482, 19.315], [-0.976, 7.039, 19.27], [2.832, 5.715, 19.3]]}}, {"contact_face": "(110)", "contact_strains_percent": [1.2, -4.6], "area_angstrom2": 49.2, "formula": "C50Cr61Si55", "electron_barrier_eV": 0.49, "hole_barrier_eV": 2.42, "interface_energy_J_per_m2": 2.42, "rough_electron_barrier_at_the_opposite_face_eV": 1.04, "k_mesh": [4, 4, 1], "largest_force_eV_per_angstrom": 0.069, "relaxation_settled": true, "thickest_mixed_layer_angstrom": 1.0, "contact_atoms": 61, "contact_atoms_over_3.6_angstrom_from_the_semiconductors": 32, "structure_from_the_learned_potential": {"lattice_angstrom": [[-3.077, 5.329, 0.0], [-6.153, -5.329, 0.0], [2.632, -1.035, 36.365]], "species": ["Cr", "Cr", "Cr", "Cr", "Cr", "Cr", "Cr", "Cr", "Cr", "C", "Cr", "Cr", "Cr", "Cr", "Cr", "Cr", "Cr", "Cr", "C", "Si", "Si", "Si", "Si", "Si", "Si", "C", "C", "C", "C", "C", "C", "Si", "Si", "Si", "Si", "Si", "Si", "C", "C", "C", "C", "C", "C", "Si", "Si", "Si", "Si", "Si", "Si", "C", "C", "C", "C", "C", "C", "Si", "Si", "Si", "Si", "Si", "Si", "C", "C", "C", "C", "C", "C", "Si", "Si", "Si", "Si", "Si", "Si", "C", "C", "C", "C", "C", "C", "Si", "Si", "Si", "Si", "Si", "Si", "C", "C", "C", "C", "C", "C", "Si", "Si", "Si", "Si", "Si", "Si", "C", "C", "C", "C", "C", "C", "Si", "Si", "Si", "Si", "Si", "Si", "C", "C", "C", "C", "C", "C", "Si", "Si", "Si", "Si", "Si", "Si", "Cr", "Cr", "Cr", "Cr", "Cr", "Cr", "Cr", "Cr", "Si", "Cr", "Cr", "Cr", "Cr", "Cr", "Cr", "Cr", "Cr", "Cr", "Cr", "Cr", "Cr", "Cr", "Cr", "Cr", "Cr", "Cr", "Cr", "Cr", "Cr", "Cr", "Cr", "Cr", "Cr", "Cr", "Cr", "Cr", "Cr", "Cr", "Cr", "Cr", "Cr", "Cr", "Cr", "Cr", "Cr"], "cartesian_positions_angstrom": [[-7.176, -2.752, -12.253], [-0.645, 0.252, -12.272], [-7.427, -0.416, -12.208], [-5.048, -0.94, -12.08], [-3.062, 0.91, -12.029], [-5.439, 1.421, -11.995], [-3.381, 3.259, -12.009], [-4.766, -3.459, -12.042], [-2.704, -1.574, -11.928], [-6.298, -3.868, -10.629], [-6.207, -1.865, -10.346], [-1.444, -0.134, -10.168], [-8.416, -0.285, -10.178], [-3.87, 0.058, -10.112], [-4.306, 2.526, -9.976], [-6.164, 0.265, -9.764], [-4.228, -2.89, -9.986], [-1.962, 2.2, -9.796], [-2.794, -1.565, -9.758], [-6.158, -1.764, -7.964], [-3.077, 3.568, -7.943], [-7.695, 0.893, -7.873], [-4.584, 0.914, -7.862], [-3.059, -1.743, -7.852], [-1.57, 0.814, -7.844], [-4.612, -2.643, -7.277], [-7.693, -2.678, -7.309], [-4.611, 2.692, -7.248], [-9.216, -0.004, -7.244], [-6.15, 0.016, -7.274], [-3.101, -0.012, -7.17], [-6.152, 0.006, -5.362], [-4.608, 2.67, -5.34], [-4.614, -2.659, -5.358], [-3.084, -0.0, -5.307], [-1.54, 2.658, -5.379], [0.008, -0.003, -5.343], [-7.688, 0.893, -4.731], [-3.077, -1.781, -4.716], [-6.157, -1.774, -4.748], [-4.623, 0.894, -4.717], [-3.068, 3.549, -4.729], [-1.533, 0.89, -4.724], [-7.692, 0.888, -2.831], [-3.077, -1.776, -2.831], [-6.153, -1.776, -2.831], [-4.615, 0.888, -2.831], [-3.077, 3.553, -2.831], [-1.538, 0.888, -2.831], [-6.153, -3.553, -2.204], [-4.615, -0.888, -2.204], [-7.692, -0.888, -2.204], [-6.153, 1.776, -2.204], [-1.538, -0.888, -2.204], [-3.077, 1.776, -2.204], [-6.153, -3.553, -0.317], [-4.615, -0.888, -0.317], [-7.692, -0.888, -0.317], [-6.153, 1.776, -0.317], [-1.538, -0.888, -0.317], [-3.077, 1.776, -0.317], [-6.153, 0.0, 0.307], [-4.615, 2.664, 0.307], [-4.615, -2.664, 0.307], [-3.077, 0.0, 0.307], [-1.538, 2.664, 0.307], [0.0, 0.0, 0.307], [-6.153, 0.0, 2.2], [-4.615, 2.664, 2.2], [-4.615, -2.664, 2.2], [-3.077, 0.0, 2.2], [-1.538, 2.664, 2.2], [0.0, 0.0, 2.2], [-6.153, -3.553, 2.831], [-4.615, -0.888, 2.831], [-7.692, -0.888, 2.831], [-6.153, 1.776, 2.831], [-1.538, -0.888, 2.831], [-3.077, 1.776, 2.831], [-6.154, -3.553, 4.713], [-4.617, -0.891, 4.714], [-7.693, -0.888, 4.716], [-6.153, 1.776, 4.716], [-1.538, -0.893, 4.716], [-3.074, 1.772, 4.714], [-7.693, 0.891, 5.349], [-3.08, -1.776, 5.352], [-6.157, -1.778, 5.347], [-4.612, 0.884, 5.345], [-3.075, 3.547, 5.351], [-1.535, 0.883, 5.348], [-4.61, 0.883, 7.221], [-6.163, -1.778, 7.225], [-1.528, 0.877, 7.226], [-7.693, 0.898, 7.226], [-3.075, 3.536, 7.23], [-3.083, -1.772, 7.232], [-6.157, 0.003, 7.844], [-4.627, 2.656, 7.854], [-9.217, -0.015, 7.865], [-1.536, 2.641, 7.876], [-3.062, 0.006, 7.88], [-4.629, -2.648, 7.879], [-6.163, 0.015, 9.71], [-4.639, 2.638, 9.723], [-9.191, -0.031, 9.742], [-1.534, 2.623, 9.762], [-3.044, 0.006, 9.769], [-4.65, -2.622, 9.769], [-3.097, 3.486, 10.349], [-4.623, 0.862, 10.362], [-7.673, 0.931, 10.37], [-3.076, -1.766, 10.374], [-6.221, -1.734, 10.402], [-1.471, 0.854, 10.461], [-4.649, 0.703, 12.225], [-3.198, 3.294, 12.226], [-6.689, -1.452, 12.226], [-3.079, -1.621, 12.227], [-7.575, 1.126, 12.259], [-0.888, 0.49, 12.274], [-1.48, -1.05, 13.987], [-6.184, 0.074, 14.004], [-4.149, 1.974, 14.084], [-3.509, -2.932, 14.082], [-3.804, -0.45, 14.122], [-5.878, -2.376, 14.178], [-8.188, -1.654, 14.188], [-5.599, -4.687, 14.241], [-1.837, 1.327, 14.302], [-4.854, -1.397, 16.095], [-5.198, 0.986, 16.14], [-2.463, -1.984, 16.154], [-4.472, -3.814, 16.152], [-3.162, 2.785, 16.161], [-7.225, -0.811, 16.171], [-0.434, -0.204, 16.177], [-2.826, 0.368, 16.208], [-6.889, -3.168, 16.244], [-3.483, -2.879, 18.163], [-6.21, 0.067, 18.17], [-5.869, -2.299, 18.172], [-5.531, -4.664, 18.194], [-2.137, 3.644, 18.193], [-1.79, 1.274, 18.204], [-1.437, -1.104, 18.199], [-4.178, 1.862, 18.194], [-3.829, -0.511, 18.171], [-4.511, -3.774, 20.188], [-7.253, -0.81, 20.193], [-6.922, -3.171, 20.207], [-0.424, -0.21, 20.228], [-3.153, 2.748, 20.236], [-2.806, 0.376, 20.232], [-2.455, -1.997, 20.211], [-5.187, 0.959, 20.192], [-4.839, -1.417, 20.196], [-5.573, -4.638, 22.209], [-2.146, 3.628, 22.251], [-1.797, 1.282, 22.298], [-1.434, -1.106, 22.292], [-4.164, 1.848, 22.279], [-3.809, -0.515, 22.227], [-3.447, -2.912, 22.203], [-6.209, 0.065, 22.156], [-5.888, -2.291, 22.174]]}, "structure_relaxed_in_r2scan": {"lattice_angstrom": [[-3.077, 5.329, 0.0], [-6.153, -5.329, 0.0], [2.796, -1.038, 36.394]], "species": ["Cr", "Cr", "Cr", "Cr", "Cr", "Cr", "Cr", "Cr", "Cr", "C", "Cr", "Cr", "Cr", "Cr", "Cr", "Cr", "Cr", "Cr", "C", "Si", "Si", "Si", "Si", "Si", "Si", "C", "C", "C", "C", "C", "C", "Si", "Si", "Si", "Si", "Si", "Si", "C", "C", "C", "C", "C", "C", "Si", "Si", "Si", "Si", "Si", "Si", "C", "C", "C", "C", "C", "C", "Si", "Si", "Si", "Si", "Si", "Si", "C", "C", "C", "C", "C", "C", "Si", "Si", "Si", "Si", "Si", "Si", "C", "C", "C", "C", "C", "C", "Si", "Si", "Si", "Si", "Si", "Si", "C", "C", "C", "C", "C", "C", "Si", "Si", "Si", "Si", "Si", "Si", "C", "C", "C", "C", "C", "C", "Si", "Si", "Si", "Si", "Si", "Si", "C", "C", "C", "C", "C", "C", "Si", "Si", "Si", "Si", "Si", "Si", "Cr", "Cr", "Cr", "Cr", "Cr", "Cr", "Cr", "Cr", "Si", "Cr", "Cr", "Cr", "Cr", "Cr", "Cr", "Cr", "Cr", "Cr", "Cr", "Cr", "Cr", "Cr", "Cr", "Cr", "Cr", "Cr", "Cr", "Cr", "Cr", "Cr", "Cr", "Cr", "Cr", "Cr", "Cr", "Cr", "Cr", "Cr", "Cr", "Cr", "Cr", "Cr", "Cr", "Cr", "Cr"], "cartesian_positions_angstrom": [[-7.303, -2.75, -12.285], [-0.82, 0.256, -12.251], [-7.575, -0.432, -12.251], [-5.215, -0.966, -12.141], [-3.185, 0.844, -12.121], [-5.587, 1.381, -12.049], [-3.552, 3.223, -12.112], [-4.903, -3.43, -12.147], [-2.855, -1.619, -11.941], [-6.311, -3.897, -10.574], [-6.29, -1.906, -10.331], [-1.503, -0.223, -10.144], [-8.414, -0.266, -10.221], [-4.067, -0.017, -10.192], [-4.444, 2.443, -10.017], [-6.186, 0.156, -9.554], [-4.309, -2.992, -10.049], [-2.14, 1.951, -10.168], [-2.931, -1.594, -9.781], [-6.175, -1.795, -7.927], [-3.062, 3.554, -8.0], [-7.735, 0.901, -7.857], [-4.562, 0.899, -7.858], [-3.07, -1.754, -7.88], [-1.59, 0.848, -7.891], [-4.619, -2.644, -7.253], [-7.704, -2.68, -7.259], [-4.608, 2.683, -7.262], [-9.246, -0.007, -7.247], [-6.161, 0.016, -7.281], [-3.09, -0.023, -7.168], [-6.158, 0.004, -5.375], [-4.607, 2.668, -5.357], [-4.618, -2.661, -5.353], [-3.083, -0.007, -5.315], [-1.549, 2.657, -5.364], [-0.006, -0.005, -5.353], [-7.694, 0.887, -4.726], [-3.077, -1.787, -4.71], [-6.161, -1.773, -4.731], [-4.627, 0.89, -4.717], [-3.078, 3.551, -4.717], [-1.54, 0.886, -4.708], [-7.692, 0.888, -2.831], [-3.077, -1.776, -2.831], [-6.153, -1.776, -2.831], [-4.615, 0.888, -2.831], [-3.077, 3.553, -2.831], [-1.538, 0.888, -2.831], [-6.153, -3.553, -2.204], [-4.615, -0.888, -2.204], [-7.692, -0.888, -2.204], [-6.153, 1.776, -2.204], [-1.538, -0.888, -2.204], [-3.077, 1.776, -2.204], [-6.153, -3.553, -0.317], [-4.615, -0.888, -0.317], [-7.692, -0.888, -0.317], [-6.153, 1.776, -0.317], [-1.538, -0.888, -0.317], [-3.077, 1.776, -0.317], [-6.153, 0.0, 0.307], [-4.615, 2.664, 0.307], [-4.615, -2.664, 0.307], [-3.077, 0.0, 0.307], [-1.538, 2.664, 0.307], [0.0, 0.0, 0.307], [-6.153, 0.0, 2.2], [-4.615, 2.664, 2.2], [-4.615, -2.664, 2.2], [-3.077, 0.0, 2.2], [-1.538, 2.664, 2.2], [0.0, 0.0, 2.2], [-6.153, -3.553, 2.831], [-4.615, -0.888, 2.831], [-7.692, -0.888, 2.831], [-6.153, 1.776, 2.831], [-1.538, -0.888, 2.831], [-3.077, 1.776, 2.831], [-6.155, -3.55, 4.715], [-4.617, -0.887, 4.716], [-7.693, -0.883, 4.718], [-6.151, 1.78, 4.718], [-1.538, -0.889, 4.719], [-3.075, 1.776, 4.717], [-7.692, 0.898, 5.346], [-3.08, -1.77, 5.351], [-6.158, -1.774, 5.346], [-4.611, 0.888, 5.344], [-3.073, 3.553, 5.351], [-1.536, 0.887, 5.348], [-4.609, 0.89, 7.226], [-6.163, -1.771, 7.231], [-1.53, 0.885, 7.235], [-7.693, 0.905, 7.231], [-3.072, 3.543, 7.238], [-3.08, -1.765, 7.238], [-6.157, 0.012, 7.834], [-4.623, 2.663, 7.845], [-9.217, -0.006, 7.866], [-1.535, 2.648, 7.881], [-3.062, 0.014, 7.878], [-4.627, -2.64, 7.87], [-6.167, 0.027, 9.712], [-4.633, 2.644, 9.724], [-9.194, -0.02, 9.754], [-1.533, 2.632, 9.788], [-3.05, 0.007, 9.784], [-4.646, -2.615, 9.77], [-3.098, 3.498, 10.359], [-4.628, 0.868, 10.352], [-7.676, 0.942, 10.366], [-3.07, -1.767, 10.362], [-6.215, -1.72, 10.393], [-1.478, 0.851, 10.48], [-4.695, 0.728, 12.227], [-3.227, 3.274, 12.24], [-6.597, -1.451, 12.242], [-3.042, -1.679, 12.23], [-7.545, 1.176, 12.252], [-0.924, 0.411, 12.286], [-1.494, -1.062, 14.038], [-6.158, 0.053, 14.043], [-4.124, 1.956, 14.072], [-3.485, -2.958, 14.062], [-3.789, -0.47, 14.076], [-5.834, -2.41, 14.141], [-8.148, -1.703, 14.141], [-5.578, -4.731, 14.154], [-1.823, 1.299, 14.306], [-4.821, -1.437, 16.107], [-5.182, 0.958, 16.111], [-2.45, -2.019, 16.126], [-4.472, -3.822, 16.13], [-3.128, 2.736, 16.116], [-7.208, -0.826, 16.13], [-0.413, -0.23, 16.118], [-2.818, 0.342, 16.2], [-6.86, -3.188, 16.221], [-3.462, -2.907, 18.147], [-6.193, 0.047, 18.141], [-5.855, -2.313, 18.15], [-5.508, -4.688, 18.169], [-2.117, 3.625, 18.16], [-1.765, 1.246, 18.171], [-1.412, -1.139, 18.166], [-4.155, 1.837, 18.169], [-3.81, -0.538, 18.144], [-4.499, -3.794, 20.161], [-7.234, -0.834, 20.181], [-6.902, -3.197, 20.184], [-0.409, -0.234, 20.207], [-3.129, 2.713, 20.213], [-2.783, 0.349, 20.209], [-2.441, -2.019, 20.177], [-5.166, 0.934, 20.167], [-4.828, -1.437, 20.174], [-5.544, -4.662, 22.187], [-2.118, 3.604, 22.223], [-1.773, 1.262, 22.29], [-1.405, -1.129, 22.264], [-4.142, 1.836, 22.249], [-3.785, -0.531, 22.203], [-3.426, -2.93, 22.174], [-6.194, 0.051, 22.14], [-5.863, -2.308, 22.175]]}}], "notes_on_the_results": {"notes": ["the search could add or remove atoms at the chemical potentials given, as if from a reservoir, and the interface energy includes what that gained; had the two crystals been their only source, with pure elements left over, the same cells would give 2.78 J/m², or less if those elements reacted in turn"]}, "run_times": ["structure search with the learned potential PET-MAD, 8 runs (140 to 220 atoms): 545 to 1,558 s each on 16 vCPUs (AMD EPYC, Intel Xeon).", "r²SCAN relaxation in our DFT code, 4 runs (157 to 220 atoms): 179 to 268 s each on 16 vCPUs (AMD EPYC).", "r²SCAN single point in our DFT code (157 atoms): 1,375 s on 16 vCPUs (Intel Xeon).", "r²SCAN single point in our DFT code, 3 runs (166 to 220 atoms): 129 to 242 s each on 16 vCPUs (AMD EPYC)."]}